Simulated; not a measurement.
{"reaction": "[SnF(H₂O)₅]³⁺ + F⁻ ⇌ [SnF₂(H₂O)₄]²⁺ + H₂O", "what": "Binding of F⁻, to give Sn(IV) with 2 × fluoride, at a net charge of +2", "ligand": {"name": "fluoride", "as_a_neutral_molecule": "HF", "SMILES_without_its_movable_protons,_and_with_its_donors_numbered": "[F-:1]"}, "about": "An equilibrium in water at 25 °C and infinite dilution, of the sort that decides what wet etches, cleans and polishes dissolve and keep in solution. A complex here has one central atom, and is given in its lowest form found, with whatever number of bound waters that has. Ions and ligands are crossed to fill series, so many of these species would really precipitate, polymerise or react further, or form too slowly to be seen, and none of that is considered.", "series": ["Binding of F⁻, to give M(IV) with 2 × fluoride, at a net charge of +2", "Binding of L, with a charge of −1, to give Sn(IV) with 2 × L, at a net charge of +2", "Binding of F⁻, to give Sn(IV) with n × fluoride, at a net charge of +4 − n"], "method": {"solvent": "There are two models of the water, both inside a continuum. The fuller one gives each solute 12 explicit outer waters, beyond any that are bound to its centre. The other has no outer waters. The continuum has no hydrogen bonds, and hydrates small or highly charged ions too weakly, so without outer waters a reaction that neutralises charge is often too favourable by many powers of ten.", "structures": "The learned potential OrbMol-v2, with a cheap continuum and corrections from DFT, searched the number of bound waters, the donors, the protons' places, the shape and the conformation. The lowest forms were then relaxed in B3LYP-D4 by PySCF, in C-PCM water with SMD's radii, with def2-SVP on H to F, def2-TZVP on heavier atoms (less the main groups' f functions), and diffuse functions on N, chalcogens and halogens. They were ranked by their free energy in ωB97M-V, the main method, less 8 kJ/mol for each bound water, which is our estimate of its gain from outer waters. The lowest was given outer waters, as were any close second and any likely form with one or two more bound waters, which may last only among outer ones. The lowest of those was then taken, by that method and the potential's vibrations, or by DFT's own where those were in doubt. It's used in every method. The model with no outer waters uses the form from which that cluster was begun, which needn't be its own lowest. Except under its clusters, a species is described below as it is with no outer waters.", "outer_waters": "The learned potential searched about 250 arrangements of the outer waters on that form, and B3LYP-D4 relaxed the whole of the likeliest cluster in which the solute keeps its protons and ligands. Its vibrations are from one-sided differences of DFT's forces, less the potential's estimate of their anharmonic error. A solute X has the chemical potential of X(H₂O)₁₂, less that of (H₂O)₁₂ at a twelfth of the liquid's concentration. One minimum so stands for the liquid's many arrangements. Bound waters may come off as it relaxes, which leaves more than 12 outer ones, and those further ones are subtracted at water's own chemical potential. The solute's conformation isn't searched again among the waters, so it may keep an inner hydrogen bond that they would really open. A free ligand, or an ion with only water's ligands, usually has the mean of two or three independent searches. Any CCSD(T) value with outer waters is ωB97M-V's, plus what CCSD(T) changes in the reaction without them, in which each proton is for this counted as H₃O⁺ less H₂O. There is none if a species has another form among the waters.", "free_energies": "All methods share the terms for nuclear motion: a rigid rotor with B3LYP-D4's unscaled harmonic vibrations, from differences of its forces, with Grimme's free-rotor entropy for modes under about 100 cm⁻¹. Small imaginary wavenumbers, which waters' nearly free turns often give, count as real. The terms include the spin's multiplicity and the symmetry number, which for a complex and its clusters is that of its donors on the nearest ideal polyhedron, halved if it's chiral and its ligand isn't. A linear complex has the whole molecule's, if that is larger. Other forms, conformers and orbital degeneracy aren't counted. Solutes are at 1 mol/L, and water is the pure liquid.", "energies": "Final energies are single points by PySCF, in the def2-TZVPD basis with density fitting, in SMD's continuum of water at 25 °C, with SMD18's radii for Br and I and at least 2 Å for each metal. Elements past Kr have def2's scalar-relativistic core potentials, and there is no other relativity, no spin–orbit coupling and no counterpoise correction. The second continuum is C-PCM, with 1.2 times the van der Waals radii (1.32 Å for H, and at least 2.4 Å for metals) and no surface tensions. The values in a vacuum are on the same structures. There most ions with two or more negative charges don't bind their last electrons, which only the basis holds in. CCSD(T) is a composite estimate of its basis limit in a vacuum, with ωB97M-V's solvation energy added: Hartree–Fock in quadruple zeta, MP2's correlation extrapolated from triple and quadruple zeta (both by PySCF), and Psi4's DLPNO-CCSD(T) less its local MP2 in triple zeta, with its normal cut-offs, but for a tight one on pairs and looser ones on triples. The bases are jun-cc-pV(n+d)Z for H, B to F and Al to Cl, cc-pwCVnZ for the d block, and aug-cc-pwCVnZ less its highest diffuse shell for the heavier p block, with core potentials from Cu on. The d block's outer cores and the heavier p block's d shells are correlated, and other cores are frozen. On 14 small reactions of ours, the local approximation was 0.014 eV (0.6% of their mean size) from canonical CCSD(T) on average, and at most 0.04 eV (3%), and bound every complex a little too weakly.", "water": "With outer waters, a water molecule's chemical potential is the step from (H₂O)₁₂ to (H₂O)₁₃, by the means of about 16 searches of each. Without them, it's that of one molecule in the continuum, at 55.34 mol/L.", "properties": "Charges, spins and Wiberg's bond orders are of ωB97M-V's orbitals in SMD, in intrinsic atomic orbitals that are built on the free atoms' Hartree–Fock orbitals. The frontier levels are that calculation's too, where the lowest empty one is often a diffuse state, and the dipole is about the centre of mass.", "tests": "Of 464 species that were searched again with twice the starts, 13 came out over 14 kJ/mol lower with outer waters, which is 2.5 powers of ten in a constant, and 13 as much higher. The largest fall was 25 kJ/mol. Of 925 searches of outer waters on ions that had several, 1 ended over 25 kJ/mol above their middle one, or the lower of two. Such a stray is left out, but wouldn't be noticed in a complex with a ligand, which nearly always has only one. In 189 reactions with no outer waters, ωB97M-V/def2-QZVPPD was 2.9 kJ/mol from the main method on average (4.2% of their free energies' mean size). In 189 reactions with no outer waters, ωB97M-V by Psi4 was 0.9 kJ/mol from the main method on average (1.3% of their free energies' mean size).", "runs": "The runs below include those on rival forms, whose warnings needn't apply to the forms that are used."}, "results": [{"model": "with 12 outer waters", "equation": "[SnF(H₂O)₅]³⁺ + F⁻ ⇌ [SnF₂(H₂O)₄]²⁺ + H₂O", "known_error": "Against 553 binding constants that were measured, or follow from measured constants, ωB97M-V's values with 12 outer waters were 2.5 powers of ten off on average (50% of their mean size), with a mean error of +1.8. The other methods' average misses were: PBE0-D3(BJ) 3.3, r²SCAN-D4 2.9, CCSD(T) 2.5 (on 131). Between like-charged cases that differ only in the ion or the ligand, the 2741 changes were off by 67% of their measured mean size, and 92% of the 1754 of a power of ten or more had the right sign. Within one oxidation state, the 2708 changes were off by 67% of their measured mean size, and 92% of the 1736 of a power of ten or more had the right sign. The check of ωB97M-V, whose marks were 2 powers of ten, 50% and 85%, was missed. For the 270 with a ligand that we class, like this one, as binding by one donor, the mean error was +0.3, with a standard deviation of 1.9. For the 51 with this case's charges, the mean error was +0.3, with a standard deviation of 2.1. For the 4 with this ion, the mean error was −1.0. For the 44 with this ligand, the mean error was +0.1, with a standard deviation of 1.5.", "scatter": "Independent searches of one solute's outer waters scatter by about 6 kJ/mol, which here is a standard deviation of about 1.5 in the value.", "log₁₀ K of binding": {"ωB97M-V": 8.3, "PBE0-D3(BJ)": 7.6, "r²SCAN-D4": 8.2, "CCSD(T)": 10.5}, "agreement": "The 4 methods agree in sign, and span 2.9, or 35% of ωB97M-V's value. They share the structures and the model of the water, whose errors aren't in that spread."}, {"model": "with no outer waters", "equation": "[SnF(H₂O)₅]³⁺ + F⁻ ⇌ [SnF₂(H₂O)₄]²⁺ + H₂O", "known_error": "Against 553 binding constants that were measured, or follow from measured constants, ωB97M-V's values with no outer waters were 9.3 powers of ten off on average (185% of their mean size), with a mean error of +9.3. The other methods' average misses were: PBE0-D3(BJ) 10.0, r²SCAN-D4 10.1, LC-ωPBE-D3(BJ) 10.4, CCSD(T) 9.1 (on 188). Between like-charged cases that differ only in the ion or the ligand, the 2741 changes were off by 121% of their measured mean size, and 93% of the 1754 of a power of ten or more had the right sign. Within one oxidation state, the 2708 changes were off by 120% of their measured mean size, and 93% of the 1736 of a power of ten or more had the right sign. The check of ωB97M-V, whose marks were 2 powers of ten, 50% and 85%, was missed. For the 270 with a ligand that we class, like this one, as binding by one donor, the mean error was +6.9, with a standard deviation of 5.1. For the 51 with this case's charges, the mean error was +10.5, with a standard deviation of 5.4. For the 4 with this ion, the mean error was +12.3. For the 44 with this ligand, the mean error was +14.4, with a standard deviation of 3.7.", "log₁₀ K of binding": {"ωB97M-V": 29.1, "PBE0-D3(BJ)": 29.2, "r²SCAN-D4": 30.6, "LC-ωPBE-D3(BJ)": 28.1, "CCSD(T)": 31.3}, "agreement": "The 5 methods agree in sign, and span 3.2, or 11% of ωB97M-V's value. They share the structures and the model of the water, whose errors aren't in that spread.", "in_another_continuum": {"ωB97M-V in C-PCM": 38.7}}], "free_energy's_parts_kJ_per_mol": {"ωB97M-V energy in a vacuum": -1609.6, "ωB97M-V SMD solvation": 1442.0, "B3LYP-D4 nuclear motion, with spin and symmetry": 1.7, "total with no outer waters": -166.0, "ωB97M-V change to the model with outer waters": 118.5, "total with 12 outer waters": -47.5}, "species": [{"species": "[SnF(H₂O)₅]³⁺", "spin": "singlet", "coordination_number": 6, "shape": "octahedral", "opposite_each_other": ["F and H₂O", "H₂O and H₂O", "H₂O and H₂O"], "bonds_to_the_centre": [{"donor": "F", "B3LYP-D4_lengths_Å": [1.933], "ωB97M-V_bond_orders": [0.59]}, {"donor": "H₂O", "B3LYP-D4_lengths_Å": [2.101, 2.104, 2.106, 2.109, 2.109], "ωB97M-V_bond_orders": [0.43, 0.43, 0.42, 0.42, 0.41]}], "ωB97M-V_charges_e": {"Sn": 2.18, "F": -0.6, "H₂O, on average": 0.28}, "most_positive_proton": {"on": "O", "ωB97M-V_charge_e": 0.477, "B3LYP-D4_bond_length_Å": 0.979}, "ωB97M-V_levels_eV": {"highest filled": -14.015, "lowest empty": -0.958}, "ωB97M-V_dipole_D": 14.28, "ωB97M-V_SMD_solvation_energy_kJ_per_mol": -2113.4, "CCSD_T1_diagnostic": 0.0126, "B3LYP-D4_zero_point_energy_kJ_per_mol": 336.3, "symmetry_number": 4, "searched": {"relaxations by the learned potential": 264, "constitutions ranked by DFT": 10, "forms that DFT began to relax": 6}, "other_forms": [{"form": "[SnF(H₂O)₆]³⁺", "spin": "singlet", "shape": "capped trigonal prismatic", "donors": {"F": 1, "H₂O": 6}, "free_energy_above_it_with_no_outer_waters_kJ_per_mol": {"ωB97M-V": 7.7, "PBE0-D3(BJ)": 13.1, "r²SCAN-D4": 3.1, "LC-ωPBE-D3(BJ)": 16.3}}], "forms_compared_with_outer_waters": {"about": "Each is from its own search, and as DFT left it. Their free energies are by ωB97M-V and the learned potential's vibrations, and are unsure by about 10 kJ/mol. ", "forms": [{"form": "[SnF(H₂O)₅]³⁺", "spin": "singlet", "shape": "octahedral", "donors": {"F": 1, "H₂O": 5}, "free_energy_kJ_per_mol": 0}, {"form": "[SnF(H₂O)₆]³⁺", "spin": "singlet", "shape": "capped trigonal prismatic", "donors": {"F": 1, "H₂O": 6}, "free_energy_kJ_per_mol": 32}]}, "its_clusters_with_outer_waters": [{"hydrogen_bonds_given_to_the_outer_waters": 10, "hydrogen_bonds_taken_from_them": 0, "ωB97M-V_charge_on_them_e": 1.19, "B3LYP-D4_bonds_to_the_centre_Å": {"F": [1.974], "H₂O": [2.076, 2.082, 2.09, 2.09, 2.114]}, "ωB97M-V_chemical_potential_less_that_with_no_outer_waters_kJ_per_mol": -161.8}]}, {"species": "F⁻", "spin": "singlet", "ωB97M-V_most_negative_donor's_charge_e": -1.0, "ωB97M-V_levels_eV": {"highest filled": -10.196, "lowest empty": 3.901}, "ωB97M-V_dipole_D": 0.0, "ωB97M-V_SMD_solvation_energy_kJ_per_mol": -358.7, "CCSD_T1_diagnostic": 0.0207, "B3LYP-D4_zero_point_energy_kJ_per_mol": 0.0, "symmetry_number": 1, "its_clusters_with_outer_waters": [{"hydrogen_bonds_given_to_the_outer_waters": 0, "hydrogen_bonds_taken_from_them": 5, "ωB97M-V_charge_on_them_e": -0.36, "ωB97M-V_chemical_potential_less_that_with_no_outer_waters_kJ_per_mol": -73.5}, {"hydrogen_bonds_given_to_the_outer_waters": 0, "hydrogen_bonds_taken_from_them": 4, "ωB97M-V_charge_on_them_e": -0.35, "ωB97M-V_chemical_potential_less_that_with_no_outer_waters_kJ_per_mol": -68.4}, {"hydrogen_bonds_given_to_the_outer_waters": 0, "hydrogen_bonds_taken_from_them": 4, "ωB97M-V_charge_on_them_e": -0.33, "ωB97M-V_chemical_potential_less_that_with_no_outer_waters_kJ_per_mol": -70.5}]}, {"species": "[SnF₂(H₂O)₄]²⁺", "spin": "singlet", "coordination_number": 6, "shape": "octahedral", "opposite_each_other": ["F and F", "H₂O and H₂O", "H₂O and H₂O"], "bonds_to_the_centre": [{"donor": "F", "B3LYP-D4_lengths_Å": [1.941, 1.942], "ωB97M-V_bond_orders": [0.56, 0.56]}, {"donor": "H₂O", "B3LYP-D4_lengths_Å": [2.128, 2.13, 2.131, 2.133], "ωB97M-V_bond_orders": [0.4, 0.4, 0.4, 0.39]}], "ωB97M-V_charges_e": {"Sn": 2.18, "F, on average": -0.62, "H₂O, on average": 0.26}, "most_positive_proton": {"on": "O", "ωB97M-V_charge_e": 0.469, "B3LYP-D4_bond_length_Å": 0.978}, "ωB97M-V_levels_eV": {"highest filled": -13.548, "lowest empty": -0.611}, "ωB97M-V_dipole_D": 3.11, "ωB97M-V_SMD_solvation_energy_kJ_per_mol": -999.4, "CCSD_T1_diagnostic": 0.013, "B3LYP-D4_zero_point_energy_kJ_per_mol": 277.0, "symmetry_number": 8, "searched": {"relaxations by the learned potential": 264, "constitutions ranked by DFT": 12, "forms that DFT began to relax": 6}, "other_forms": [{"form": "[SnF₂(H₂O)₅]²⁺", "spin": "singlet", "shape": "pentagonal bipyramidal", "donors": {"F": 2, "H₂O": 5}, "free_energy_above_it_with_no_outer_waters_kJ_per_mol": {"ωB97M-V": 10.5, "PBE0-D3(BJ)": 15.3, "r²SCAN-D4": 6.6, "LC-ωPBE-D3(BJ)": 19.2}}], "B3LYP-D4_harmonic_wavenumbers_cm⁻¹": "94 105 116 132 132 161 169 176 178 183 195 218 221 377 408 415 420 499 505 520 530 573 623 808 821 827 848 1604 1606 1610 1612 3665 3668 3670 3675 3736 3737 3738 3740", "B3LYP-D4_atoms_Å": "Sn 0.000 0.000 0.000; F -0.204 -1.179 -1.529; F 0.195 1.163 1.544; O 0.471 1.623 -1.300; O -0.467 -1.618 1.301; O 2.068 -0.494 0.124; O -2.085 0.439 -0.052; H 0.286 2.529 -0.982; H -0.292 -2.526 0.984; H -2.546 0.359 -0.910; H 2.668 0.156 0.540; H -2.377 1.277 0.357; H -0.152 -1.566 2.225; H 2.510 -0.820 -0.685; H 0.162 1.572 -2.227", "forms_compared_with_outer_waters": {"about": "Each is from its own search, and as DFT left it. Their free energies are by ωB97M-V and the learned potential's vibrations, and are unsure by about 10 kJ/mol. ", "forms": [{"form": "[SnF₂(H₂O)₄]²⁺", "spin": "singlet", "shape": "octahedral", "donors": {"F": 2, "H₂O": 4}, "free_energy_kJ_per_mol": 0}, {"form": "[SnF₂(H₂O)₅]²⁺", "spin": "singlet", "shape": "pentagonal bipyramidal", "donors": {"F": 2, "H₂O": 5}, "free_energy_kJ_per_mol": 53}]}, "its_clusters_with_outer_waters": [{"hydrogen_bonds_given_to_the_outer_waters": 8, "hydrogen_bonds_taken_from_them": 2, "ωB97M-V_charge_on_them_e": 0.92, "B3LYP-D4_bonds_to_the_centre_Å": {"F": [1.996, 2.001], "H₂O": [2.081, 2.082, 2.085, 2.098]}, "ωB97M-V_chemical_potential_less_that_with_no_outer_waters_kJ_per_mol": -123.2}], "the_first_cluster's_B3LYP-D4_atoms_Å": "Sn 0.000 0.000 0.000; F -0.336 -0.859 -1.775; F 0.325 0.931 1.736; O -0.379 1.815 -0.982; O 0.420 -1.874 0.805; O 2.033 0.253 -0.362; O -1.972 -0.232 0.638; H -0.057 2.677 -0.558; H 1.208 -2.351 0.334; H -2.559 -0.900 0.154; H 2.398 1.207 -0.310; H -2.512 0.641 0.765; H -0.362 -2.538 0.694; H 2.461 -0.256 -1.131; H -1.315 1.965 -1.345; O 3.124 -1.200 -2.196; H 2.771 -1.123 -3.095; H 4.111 -1.102 -2.267; O 0.471 3.983 0.181; H 0.259 4.826 -0.249; H -0.085 3.929 0.998; O -2.790 -0.464 -2.850; H -2.912 -0.683 -3.787; H -1.843 -0.632 -2.650; O 2.223 -3.174 -0.457; H 1.632 -3.814 -0.914; H 2.565 -2.574 -1.158; O 2.901 2.661 -0.098; H 2.104 3.229 0.021; H 3.351 3.009 -0.884; O -2.802 2.092 -1.884; H -2.931 1.221 -2.338; H -2.937 2.777 -2.556; O -3.250 1.958 0.884; H -2.590 2.526 1.347; H -3.225 2.227 -0.059; O 0.249 -4.864 -1.501; H 0.374 -5.822 -1.408; H 0.026 -4.732 -2.436; O -1.123 3.174 2.207; H -1.184 3.506 3.116; H -0.601 2.343 2.251; O -3.424 -1.958 -0.672; H -4.360 -2.018 -0.424; H -3.391 -1.531 -1.563; O 5.808 -0.947 -2.226; H 6.127 -0.107 -2.592; H 6.267 -1.629 -2.742; O -1.414 -3.612 0.362; H -0.948 -4.117 -0.342; H -2.161 -3.153 -0.081"}], "run_times": ["a search by a learned potential (OrbMol-v2, with a cheap continuum), with single points by B3LYP-D4 in C-PCM water in PySCF, 3 runs (3 to 20 atoms): 18 to 126 s each on 8 vCPUs (AMD EPYC, Intel Xeon).", "relaxation of the likeliest forms by B3LYP-D4 in C-PCM water, in PySCF, 2 runs (18 to 20 atoms): 311 to 452 s each on 8 vCPUs (AMD EPYC).", "a search by a learned potential (OrbMol-v2, with a cheap continuum), with single points and forces by B3LYP-D4 in C-PCM water in PySCF, 2 runs (18 to 20 atoms): 149 to 172 s each on 8 vCPUs (Intel Xeon).", "relaxation of the likeliest forms by B3LYP-D4 in C-PCM water, in PySCF (3 atoms): 17 s on 4 vCPUs (AMD EPYC).", "vibrations by B3LYP-D4 in C-PCM water, in PySCF (3 atoms): 5 s on 4 vCPUs (AMD EPYC).", "def2-TZVPD single points in PySCF, in four functionals in SMD water, and in ωB97M-V also in C-PCM and a vacuum, 10 runs (1 to 20 atoms): 8 to 590 s each on 4 vCPUs (AMD EPYC, Intel Xeon).", "vibrations by B3LYP-D4 in C-PCM water, in PySCF, 4 runs (15 to 20 atoms): 181 to 381 s each on 16 vCPUs (AMD EPYC, Intel Xeon).", "a search of outer waters by a learned potential (OrbMol-v2, with a cheap continuum), 7 runs (37 to 56 atoms): 409 to 1,442 s each on 32 vCPUs (AMD EPYC, Intel Xeon).", "relaxation with outer waters by B3LYP-D4 in C-PCM water, in PySCF, 7 runs (37 to 56 atoms): 219 to 765 s each on 16 vCPUs (AMD EPYC).", "def2-TZVPD single points in PySCF, in three functionals in SMD water, 4 runs (51 to 56 atoms): 922 to 1,354 s each on 16 vCPUs (AMD EPYC).", "vibrations with outer waters by B3LYP-D4 in C-PCM water, in PySCF, 7 runs (37 to 53 atoms): 590 to 1,840 s each on 32 vCPUs (AMD EPYC, Intel Xeon).", "single point by B3LYP-D4 in C-PCM water, in PySCF (1 atoms): 10 s on 4 vCPUs (AMD EPYC).", "def2-TZVPD single points in PySCF, in three functionals in SMD water, 3 runs (37 atoms): 510 to 528 s each on 8 vCPUs (AMD EPYC)."]}